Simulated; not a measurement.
{"formula": "BaBiBS4", "space_group": "C2/m", "property": "surface energy and band edges", "of": {"face": "(2 0 -1)", "termination": "Ba, with S at 0.47 Å beneath it as cut"}, "method": {"name": "r²SCAN on a slab, with HSE06 for the band edges that are marked so", "program": "dft", "known_error": "In our tests on ten faces, ionisation energies were on average 0.4 eV off in HSE06 and 0.8 in r²SCAN, and up to 1.1 and 1.7 too low (MgO), and seven faces' affinities 0.3 and 0.4 eV off on average, and up to 0.9 and 1.2; the surface energy is untested."}, "notes": ["The cut breaks 9.9 Ba–S (3.25 to 3.47 Å) bonds per nm², for the two new faces together.", "The slab is bare and stoichiometric. A learned potential (PET-OMat) chose its cut and starting positions, from which r²SCAN relaxed it, with its middle held. A reconstruction may have been missed.", "The remaining notes are on the crystal's structure and ground state.", "Without spin–orbit coupling, the gap in r²SCAN of a compound of Pb, Bi or Po can be far wider than the real one, as it is in PbTe and Bi₂Te₃.", "With spin–orbit coupling a gap in r²SCAN is usually too narrow, so it needn't be nearer the real one than the gap without."], "structure": {"cell": {"a": 15.173, "b": 6.269, "c": 7.676, "beta": 101.29}, "sites": [["Ba", "4i", 0.1805, 0, 0.1905], ["Bi", "4i", 0.4515, 0, 0.2419], ["B", "4i", 0.1041, 0, 0.656], ["S", "4i", 0.0348, 0, 0.82], ["S", "4i", 0.3397, 0, 0.9546], ["S", "8j", 0.1395, 0.2477, 0.5708]], "relaxed_in": "r²SCAN", "starting_structure": "a measured one from the Crystallography Open Database", "slab": {"atoms": 42, "thickness_A": 17.7, "surface_cell": {"a": 6.27, "b": 10.17, "gamma": 72.1}}}, "values": {"surface_energy_J_per_m2": 0.19, "ionisation_energy_eV": 5.17, "electron_affinity_eV": 2.83, "ionisation_energy_hse06_eV": 5.49, "electron_affinity_hse06_eV": 2.7, "gap_at_face_eV": 2.34, "tensile_surface_stress_averaged_over_directions_N_per_m": -0.1, "outer_atoms_move_out_from_slab_middle_A": {"Ba": -0.48}}, "ground_state": {"method": "r²SCAN", "program": "dft", "energy_above_hull_meV_per_atom": 0, "magnetic_order": "none"}, "notes_on_the_results": {"notes": ["The values leave out spin–orbit coupling, which takes the crystal's gap from 2.34 to 2.03 eV, and can move both band edges."]}, "run_times": {"this_property": ["The learned potential PET-OMat, first guess at the structure, which DFT may not use (14 atoms): 10 s on 4 vCPUs (Intel Xeon).", "The learned potential PET-OMat, screening and relaxations of candidate slabs, 3 runs (at most 128 atoms): from 75 s (1 face) to 7.3 min (16 faces) on 16 vCPUs (AMD EPYC), summing to 10 min.", "r²SCAN relaxation in a fixed cell, 6 runs (9 k-points, cell with vacuum): from 12 s (28 atoms, 5 steps) to 25 s (42 atoms, 5 steps) on 16 vCPUs (AMD EPYC), summing to 1.8 min.", "r²SCAN single point, 5 runs (cell with vacuum): from 13 s (28 atoms, 12 k-points) to 21 s (42 atoms, 16 k-points) on 16 vCPUs (AMD EPYC), summing to 86 s.", "r²SCAN single point, 7 runs: from 13 s (14 atoms, 48 k-points) to 27 s (28 atoms, 8 k-points, cell with vacuum) on 4 vCPUs (AMD EPYC), summing to 2.1 min.", "r²SCAN single point with band energies, 3 runs (42 atoms, cell with vacuum): from 37 s (8 k-points, bands at 15 k-points) to 43 s (16 k-points, bands at 13 k-points) on 16 vCPUs (AMD EPYC), summing to 2.0 min.", "r²SCAN single point with band energies (14 atoms, 30 k-points, bands at 1 k-point): 13 s on 4 vCPUs (AMD EPYC).", "HSE06 single point with band energies (14 atoms, 30 k-points, bands at 5 k-points): 20 s on 16 vCPUs (AMD EPYC).", "HSE06 single point, 3 runs (28 atoms, 4 k-points, cell with vacuum): 24 to 29 s each on 16 vCPUs (AMD EPYC), summing to 79 s.", "Together these used 4.7 vCPU-hours.", "These runs were for 3 cuts of its faces together."]}}